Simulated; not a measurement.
{"formula": "La21Fe8C12Sb7", "space_group": "Fm-3m", "property": "Bader charges", "method": {"name": "r²SCAN, with Bader's analysis of the density", "program": "our DFT code", "known_error": "In our tests on over 100 crystals, our DFT code's and VASP's mean charges of an element differed by 0.01 e in the median, and by about 0.3 e at most, in perchlorates, where our DFT code's match a calculation with all the electrons."}, "notes": ["Sites are numbered by element in the order of the structure's list, and are given only where an element's atoms differ by 0.05 e or more.", "A Bader charge is not an oxidation state: in a salt it's usually smaller, and in an alloy it also counts how the atoms share the space.", "Our own script averages the atoms' charges, and gives any maximum of the density on a bond between two like atoms of a non-metal or metalloid to those atoms.", "Electrons between the atoms, as in an electride, count as an atom's unless the density has a maximum there.", "The values leave out spin–orbit coupling.", "The remaining notes are on the crystal's structure and ground state.", "r²SCAN puts the magnetic metals Cr, Fe and Co too low in energy beside many of their compounds, so one that has been made can seem unstable, most of all where that element is among its competing phases.", "r²SCAN can give a metal moments that are too large, or that the real one lacks, and can choose the wrong order."], "caution": "The crystal's structure or ground state is in some doubt; see the notes after the results.", "values": {"mean_charges_e": {"La": 1.35, "Fe": 0.34, "C": -1.63, "Sb": -1.64}, "charges_of_unlike_sites_e": {"La1": -0.16, "La2": 1.52, "La3": 1.36, "Sb1": -1.02, "Sb2": -1.75}, "mean_basin_volumes_Å3": {"La": 25.7, "Fe": 13.7, "C": 15.1, "Sb": 42.6}}, "structure": {"cell": {"a": 16.534}, "sites": [["La", "4a", 0, 0, 0], ["La", "32f", 0.367, 0.367, 0.367], ["La", "48h", 0, 0.1722, 0.1722], ["Fe", "32f", 0.1953, 0.1953, 0.1953], ["C", "48g", 0.1096, 0.25, 0.25], ["Sb", "4b", 0.5, 0.5, 0.5], ["Sb", "24e", 0.2724, 0, 0]], "relaxed_in": "r²SCAN", "starting_structure": "a measured one from the Crystallography Open Database"}, "ground_state": {"method": "r²SCAN", "program": "our DFT code", "energy_above_hull_meV_per_atom": 30, "magnetic_order": "antiferromagnetic"}, "notes_on_the_results": {"notes": ["The remaining notes are on the crystal's structure and ground state.", "In its magnetic order, a distortion shifts atoms by up to 0.02 Å, which is averaged out in the structure that is given."]}, "run_times": {"this_property": ["Our DFT code, r²SCAN single point with Bader charges (96 atoms, 54 k-points, spin-polarised): 31 min on 32 vCPUs (AMD EPYC)."]}}